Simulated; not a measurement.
{"formula": "Y6FeSi2S14", "space_group": "P3", "property": "surface energy and band edges", "of": {"face": "(2 0 -2 1)", "terminations": ["S, with S at 0.22 Å and S at 0.30 Å beneath it as cut", "S, with S at 0.08 Å and FeS at 0.31 Å beneath it as cut"]}, "method": {"name": "r²SCAN on a slab", "program": "dft"}, "notes": ["The cut breaks 14.4 Y–S (2.71 to 3.25 Å), 0.7 Fe–S (2.56 Å) and 0.7 Si–S (2.13 Å) bonds per nm², for the two new faces together.", "The slab's two sides differ, so its energy and stress are their means, and any pair of numbers is in the order of the terminations.", "The slab is bare and stoichiometric. A learned potential (PET-OMat) chose its cut.", "The remaining notes are on the crystal's structure and ground state.", "r²SCAN can choose the wrong magnetic order, or give one to a crystal that really has none."], "caution": "Some of these results are doubtful; see the notes after them.", "structure": {"cell": {"a": 9.82, "c": 5.695}, "sites": [["Y", "3d", 0.1311, 0.358, 0], ["Y", "3d", 0.356, 0.2253, 0.4982], ["Fe", "1a", 0, 0, 0.7859], ["Si", "1b", "1/3", "2/3", 0.4159], ["Si", "1c", "2/3", "1/3", 0.9094], ["S", "1b", "1/3", "2/3", 0.7841], ["S", "1c", "2/3", "1/3", 0.278], ["S", "3d", 0.0927, 0.2463, 0.5449], ["S", "3d", 0.1057, 0.5832, 0.2678], ["S", "3d", 0.2478, 0.1568, 0.0244], ["S", "3d", 0.5233, 0.1057, 0.7617]], "relaxed_in": "r²SCAN", "starting_structure": "a calculated one from the Materials Project", "slab": {"atoms": 276, "thickness_A": 20.5, "surface_cell": {"a": 15.06, "b": 19.57, "gamma": 109.1}}}, "values": {"mean_surface_energy_J_per_m2": null, "ionisation_energy_eV": null, "electron_affinity_eV": null}, "ground_state": {"method": "r²SCAN", "program": "dft", "energy_above_hull_meV_per_atom": 0, "magnetic_order": "antiferromagnetic", "kind_of_order_is_decided_in_this_method": false}, "notes_on_the_results": {"notes": ["As cut, the slab has an electric field inside, from a polar cut or from charge that passes between its sides, and it wasn't relaxed. Another termination of this face needn't have one. Such a field tilts a slab's levels, and makes its energy depend on its thickness. So its figures are unreliable, and none is given as a value.", "The remaining notes are on the crystal's structure and ground state.", "The magnetic order is undecided, since the lowest states are too close to rank with confidence.", "A distortion to a lower symmetry strains the crystal by up to 0.4% and shifts atoms by up to 0.04 Å, which is averaged out in the structure that is given.", "Without a U, the gap in r²SCAN of a compound with moments on an open d shell can be several times too narrow."], "on_the_method": {"known_error": "None applies, since it gives no value."}}, "run_times": {"this_property": ["The learned potential PET-OMat, first guess at the structure, which DFT may not use (46 atoms): 9 s on 4 vCPUs (AMD EPYC).", "The learned potential PET-OMat, screening and relaxations of candidate slabs, 7 runs: from 14 s (at most 96 atoms) to 4.8 min (at most 200 atoms, 1 face) on 16 vCPUs, summing to 17 min.", "r²SCAN single point, 24 runs (spin-polarised): from 61 s (46 atoms, 40 k-points) to 27 min (138 atoms, 9 k-points, cell with vacuum) on 16 vCPUs, summing to 4.4 h.", "r²SCAN single point, 11 runs (spin-polarised, cell with vacuum): from 18 min (138 atoms, 24 k-points) to 64 min (276 atoms, 12 k-points) on 32 vCPUs (Intel Xeon), summing to 6.1 h.", "r²SCAN relaxation in a fixed cell, 4 runs (4 k-points, spin-polarised, cell with vacuum): from 4.6 min (92 atoms, 7 steps) to 12 min (138 atoms, 6 steps) on 16 vCPUs (Intel Xeon), summing to 29 min.", "r²SCAN single point with band energies, 4 runs (spin-polarised): from 78 s (46 atoms, 12 k-points, bands at 1 k-point) to 21 min (138 atoms, 9 k-points, bands at 14 k-points, cell with vacuum) on 16 vCPUs (Intel Xeon), summing to 42 min.", "HSE06 single point with band energies (46 atoms, 8 k-points, bands at 1 k-point, spin-polarised): 2.5 min on 32 vCPUs (Intel Xeon).", "HSE06 single point (92 atoms, 4 k-points, spin-polarised, cell with vacuum): 27 min on 16 vCPUs (Intel Xeon).", "HSE06 single point (92 atoms, 4 k-points, spin-polarised, cell with vacuum): 9.6 min on 32 vCPUs (Intel Xeon).", "Together these used 302 vCPU-hours.", "These runs were for 10 cuts of its faces together."]}}